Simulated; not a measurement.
{"material": "NbSi2", "structure_type": "C40", "space_group": "P6_222 (180)", "method": "Plane-wave PAW DFT, on a perfect, fully ordered crystal. r²SCAN, PBEsol and RPBE each relaxed it at 0 K within its space group, and searched its primitive cell for a lower electronic or magnetic state. Each keeps its own lattice. The main method is r²SCAN, whose lattice and moments any further method takes, with no such search. Spin–orbit coupling is left out unless it's named. Each film or square line is a flawless single crystal at 295 K, with the bulk's bands, and with walls that are assumed to scatter every electron diffusely. Grain boundaries, liners, surface states and confinement are left out, so the narrowest widths only show that model's limit. It's solved in the relaxation-time approximation, in which each state takes the transport time of the nearest patch of the Fermi surface in the bulk's full Boltzmann solution for scattering by phonons. A mean is over 192 evenly spread orientations, as for long grains in series.", "lab_check": "This model passed its lab check on elemental metals' films. With diffuse faces the main method differed from 16 measured rises in resistivity of thin single-crystal films, of 6 elemental metals and nearly all from one laboratory, by 39% on average (12 too low), where our limit for passing is 50%, and gave about half of the one magnet's. It differed from 12 less certain values by a factor of 1.5 on average. An earlier study of this model missed a stricter limit on more films. Lines are unchecked. No compound has a firm check.", "conventional_cell_by_method": {"r²SCAN": {"a_A": 4.7945, "c_A": 6.5815}, "PBEsol": {"a_A": 4.7688, "c_A": 6.5731}, "RPBE": {"a_A": 4.8346, "c_A": 6.6427}}, "primitive_cell_in_r²SCAN": {"vectors_A": [[4.7945, 0.0, 0.0], [-2.3972, 4.1521, 0.0], [0.0, 0.0, 6.5815]], "fractional_sites": [["Nb", 0.0, 0.5, 0.1667], ["Nb", 0.5, 0.5, 0.8333], ["Nb", 0.5, 0.0, 0.5], ["Si", 0.8415, 0.683, 0.5], ["Si", 0.1585, 0.8415, 0.8333], ["Si", 0.683, 0.8415, 0.1667], ["Si", 0.1585, 0.317, 0.5], ["Si", 0.8415, 0.1585, 0.8333], ["Si", 0.317, 0.1585, 0.1667]]}, "largest_difference_from_a_fuller_solution_on_the_Cartesian_axes_at_5_to_20_nm_percent": {"r²SCAN": 0.8, "PBEsol": 0.9, "RPBE": 0.9, "r²SCAN with spin–orbit coupling": 0.8}, "widths_nm": [2, 3, 4, 5, 7, 10, 15, 20, 30, 50], "mean_resistivity_uohm_cm": {"r²SCAN": {"bulk": 33.5, "film": [83.8, 68.5, 60.3, 55.2, 49.1, 44.4, 40.7, 38.8, 36.9, 35.5], "line": [138.0, 104.0, 86.4, 75.9, 63.8, 54.6, 47.4, 43.8, 40.2, 37.4]}, "PBEsol": {"bulk": 34.3, "film": [82.9, 68.1, 60.2, 55.2, 49.4, 44.8, 41.2, 39.4, 37.6, 36.2], "line": [135.0, 102.0, 85.3, 75.2, 63.5, 54.6, 47.6, 44.2, 40.8, 38.1]}, "RPBE": {"bulk": 37.2, "film": [87.9, 72.3, 64.0, 58.9, 52.8, 48.0, 44.3, 42.4, 40.6, 39.1], "line": [142.0, 107.0, 90.1, 79.5, 67.4, 58.1, 50.9, 47.4, 43.8, 41.1]}, "r²SCAN with spin–orbit coupling": {"bulk": 33.7, "film": [84.1, 68.7, 60.5, 55.4, 49.3, 44.6, 40.8, 38.9, 37.1, 35.6], "line": [138.0, 104.0, 86.7, 76.2, 64.0, 54.7, 47.5, 43.9, 40.4, 37.6]}}, "least_and_most_of_the_orientations_tried_in_r²SCAN_uohm_cm": {"film": {"5 nm": [31.0, 63.9], "10 nm": [25.9, 51.2], "20 nm": [23.5, 45.0]}, "line": {"5 nm": [41.6, 82.5], "10 nm": [30.7, 59.1], "20 nm": [25.7, 48.9]}}, "by_top_face_in_r²SCAN_uohm_cm": {"(0001), with the current along [11-20]": {"film": {"5 nm": 53.8, "10 nm": 46.9, "20 nm": 43.3}, "line": {"5 nm": 70.4, "10 nm": 55.3, "20 nm": 47.4}}, "(0001), with the current at right angles to [11-20]": {"film": {"5 nm": 53.8, "10 nm": 46.9, "20 nm": 43.3}, "line": {"5 nm": 78.9, "10 nm": 58.6, "20 nm": 48.7}}, "(10-10), with the current along [-12-10]": {"film": {"5 nm": 55.0, "10 nm": 47.7, "20 nm": 43.6}, "line": {"5 nm": 70.4, "10 nm": 55.3, "20 nm": 47.4}}, "(10-10), with the current at right angles to [-12-10]": {"film": {"5 nm": 31.0, "10 nm": 25.9, "20 nm": 23.5}, "line": {"5 nm": 41.6, "10 nm": 30.7, "20 nm": 25.7}}, "(11-20), with the current along [0001]": {"film": {"5 nm": 31.4, "10 nm": 26.1, "20 nm": 23.5}, "line": {"5 nm": 41.6, "10 nm": 30.7, "20 nm": 25.7}}, "(11-20), with the current at right angles to [0001]": {"film": {"5 nm": 63.9, "10 nm": 51.2, "20 nm": 45.0}, "line": {"5 nm": 78.9, "10 nm": 58.7, "20 nm": 48.7}}, "(10-11), with the current along [-12-10]": {"film": {"5 nm": 57.4, "10 nm": 48.7, "20 nm": 44.1}, "line": {"5 nm": 71.2, "10 nm": 55.8, "20 nm": 47.8}}, "(10-11), with the current at right angles to [-12-10]": {"film": {"5 nm": 57.7, "10 nm": 42.3, "20 nm": 34.1}, "line": {"5 nm": 71.4, "10 nm": 48.5, "20 nm": 37.1}}}, "mean_resistivity_of_a_10_nm_line": {"range_across_methods_as_percent_of_their_mean": 6.4, "over_copper's_in_the_same_functional": {"r²SCAN": 6.72, "PBEsol": 6.8, "RPBE": 6.7, "r²SCAN with spin–orbit coupling": 6.74}}, "mean_resistivity_of_a_5_nm_line": {"range_across_methods_as_percent_of_their_mean": 5.7, "over_copper's_in_the_same_functional": {"r²SCAN": 5.23, "PBEsol": 5.24, "RPBE": 5.15, "r²SCAN with spin–orbit coupling": 5.25}}, "run_times": ["r²SCAN relaxation of the crystal, with a search for lower electronic states, in the DFT code (9 atoms): 73 s on 16 vCPUs (AMD EPYC).", "PBEsol relaxation of the crystal, with a search for lower electronic states, in the DFT code (9 atoms): 27 s on 32 vCPUs (AMD EPYC).", "RPBE relaxation of the crystal, with a search for lower electronic states, in the DFT code (9 atoms): 27 s on 32 vCPUs (AMD EPYC).", "r²SCAN phonons and phonon-limited resistivity, in the DFT code (9 atoms): 1,199 s on 32 vCPUs (AMD EPYC).", "PBEsol phonons and phonon-limited resistivity, in the DFT code (9 atoms): 405 s on 32 vCPUs (AMD EPYC).", "RPBE phonons and phonon-limited resistivity, in the DFT code (9 atoms): 450 s on 32 vCPUs (AMD EPYC).", "r²SCAN with spin–orbit coupling phonons and phonon-limited resistivity, in the DFT code (9 atoms): 6,319 s on 32 vCPUs (AMD EPYC)."]}